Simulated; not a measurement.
{"formula": "SmRu2B2", "space_group": "Fddd", "property": "surface energy and work function", "of": {"face": "(1 1 1)", "termination": "Sm, with B at 0.30 Å beneath it as cut"}, "method": {"name": "r²SCAN on a slab", "program": "our DFT code", "known_error": "In our r²SCAN tests, work functions were 0.2 eV too low on average and up to 0.7 (37 faces of 16 crystals), and five elements' mean surface energies within 21% of measurement; compounds' are untested."}, "notes": ["The surface stress is rough: in our test on one face of a metal, it went from 0.8 to 1.9 N/m with the mesh and the thickness.", "The slab is bare and stoichiometric. A learned potential (PET-OMat) chose its cut and starting positions, from which r²SCAN relaxed it. A reconstruction may have been missed, and no other thickness was tried.", "The remaining notes are on the crystal's structure and ground state.", "Sm is calculated as trivalent, with its 4f electrons held in the core, so their moment and levels are left out. Its PAW file is pslibrary's, regenerated with an added f projector that was set by agreement with VASP."], "values": {"surface_energy_J_per_m2": 1.85, "work_function_eV": 3.23, "tensile_surface_stress_averaged_over_directions_N_per_m": 1.4, "outer_atoms_move_out_from_slab_middle_A": {"Sm": -0.17}}, "structure": {"origin_choice": 2, "cell": {"a": 6.549, "b": 9.025, "c": 9.856}, "sites": [["Sm", "8a", 0.125, 0.125, 0.125], ["Ru", "16g", 0.125, 0.125, 0.4876], ["B", "16f", 0.125, 0.4399, 0.125]], "relaxed_in": "r²SCAN", "starting_structure": "a calculated one from the Materials Project", "slab": {"atoms": 30, "thickness_A": 14.0, "surface_cell": {"a": 5.58, "b": 5.92, "gamma": 109.0}}}, "ground_state": {"method": "r²SCAN", "program": "our DFT code", "energy_above_hull_meV_per_atom": 0, "magnetic_order_without_4f_moments": "none"}, "notes_on_the_results": {"notes": ["The cut breaks 12.8 Sm–B (2.84 to 3.02 Å), 9.6 Sm–Sm (3.72 Å), 6.4 Ru–B (2.06 Å), 6.4 Sm–Ru (3.00 Å) and 3.2 Ru–Ru (2.80 Å) bonds per nm², for the two new faces together."]}, "run_times": {"this_property": ["The learned potential PET-OMat, first guess at the structure, which DFT may not use (10 atoms): 9 s on 4 vCPUs (AMD EPYC).", "The learned potential PET-OMat, screening and relaxations of candidate slabs, 3 runs (at most 112 atoms): from 57 s (1 face) to 4.0 min (12 faces) on 16 vCPUs (AMD EPYC), summing to 6.0 min.", "Our DFT code, r²SCAN relaxation in a fixed cell, 3 runs (30 atoms, 49 k-points, cell with vacuum): from 31 s (5 steps) to 46 s (6 steps) on 16 vCPUs (AMD EPYC), summing to 1.9 min.", "Our DFT code, r²SCAN single point, 6 runs: from 15 s (10 atoms, 1,400 k-points) to 53 s (30 atoms, 100 k-points, cell with vacuum) on 16 vCPUs (AMD EPYC), summing to 3.4 min.", "Together these used 3.0 vCPU-hours.", "These runs were for 3 cuts of its faces together."]}}